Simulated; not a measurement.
{"formula": "CuMo2SbO8", "space_group": "C2/c", "property": "elastic stiffness", "method": {"name": "r²SCAN, from the stresses under strains of about 1% with the atoms relaxed, at 0 K", "program": "dft", "known_error": "In our tests of r²SCAN on semiconductors and insulators without moments, the bulk modulus was typically 6% from the measured one (167 crystals), and the shear modulus 4%, mostly too high (57)."}, "notes": ["The constants are the independent ones, in Voigt's notation, with x along a and y in the plane of a and b.", "The first three moduli are a polycrystal's, as Hill's means of Reuss's and Voigt's bounds, and they give the sound speeds and the Debye temperature. The hydrostatic bulk modulus is a single crystal's, in the limit of zero pressure. The minimum conductivity is Cahill's estimate of what vibrations alone would carry in the same solid fully disordered, at high temperature, and isn't the crystal's.", "An elastically stable crystal can still have unstable vibrations.", "The values leave out spin–orbit coupling.", "The remaining notes are on the crystal's structure and ground state.", "r²SCAN binds monovalent Cu in oxides too weakly against divalent Cu and the metal, by about 0.1 eV for each Cu atom in our test against measurement. So it makes Cu₂O unstable against CuO and Cu, though the real one is stable.", "r²SCAN puts Cu's and Ag's filled d levels too high, so such a compound's gap is typically 0.8 to 1.5 eV too narrow, and can close."], "structure": {"cell": {"a": 21.811, "b": 4.907, "c": 5.561, "beta": 100.56}, "sites": [["Cu", "4c", 0.25, 0.25, 0], ["Mo", "8f", 0.1379, 0.2425, 0.2758], ["Sb", "4e", 0, 0.6915, 0.25], ["O", "8f", 0.0525, 0.4108, 0.1179], ["O", "8f", 0.1049, 0.0365, 0.4834], ["O", "8f", 0.1613, 0.4583, 0.9512], ["O", "8f", 0.2112, 0.0823, 0.2802]], "relaxed_in": "r²SCAN", "starting_structure": "a measured one from the Crystallography Open Database"}, "values": {"bulk_modulus_GPa": 75.0, "shear_modulus_GPa": 40.9, "young_modulus_GPa": 104, "poisson_ratio": 0.27, "elastically_stable": true, "elastic_constants_GPa": {"C11": 149, "C12": 49.0, "C13": 36.9, "C22": 132, "C23": 42.4, "C33": 158, "C44": 32.7, "C55": 35.9, "C66": 41.9, "C15": -0.4, "C25": -23.3, "C35": -10.8, "C46": 0.1}, "density_g_per_cm3": 5.73, "hydrostatic_bulk_modulus_GPa": 72.7, "bulk_modulus_bounds_GPa": [72.7, 77.2], "shear_modulus_bounds_GPa": [39.0, 42.8], "universal_anisotropy_index": 0.55, "bulk_over_shear_modulus": 1.83, "young_moduli_along_x_y_z_GPa": [125, 97.1, 140], "linear_compressibilities_along_x_y_z_per_TPa": [3.81, 5.68, 4.26], "longitudinal_sound_speed_km_per_s": 4.75, "transverse_sound_speed_km_per_s": 2.67, "mean_sound_speed_km_per_s": 2.97, "debye_temperature_K": 384, "minimum_lattice_thermal_conductivity_W_per_m_K": 1.1}, "ground_state": {"method": "r²SCAN", "program": "dft", "energy_above_hull_meV_per_atom": 4, "magnetic_order": "none"}, "run_times": {"this_property": ["r²SCAN relaxation in a fixed cell for the elastic constants, 2 runs (24 atoms, 200 k-points, 7 steps): 1.9 to 3.6 min each on 4 vCPUs.", "r²SCAN relaxation in a fixed cell for the elastic constants, 4 runs (24 atoms, 200 k-points): from 23 s (3 steps) to 72 s (8 steps) on 16 vCPUs (AMD EPYC), summing to 3.2 min.", "r²SCAN relaxation in a fixed cell for the elastic constants, 3 runs (24 atoms, 200 k-points): from 5 s to 6 s (both of those: 8 steps) on one H100 GPU, summing to 17 s.", "r²SCAN single point for the elastic constants (24 atoms, 200 k-points): 76 s on 4 vCPUs (Intel Xeon Platinum 8375C).", "Together these used 79 vCPU-minutes and 17 s of an H100."]}}